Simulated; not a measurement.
{"step": "Ni(dmap)* → Ni(CH3N(CH3)CH2C(CH3)O)* + H*", "abbreviations": {"dmap": "1-dimethylamino-2-propoxide, C5H12NO"}, "face": "δ-Ni₂Si(100)", "about": "Part of a network of reactions for the thermal atomic layer deposition of Ni2Si on itself. The slab was cut from the crystal at rev-vdW-DF2's lattice (a = 5.016, b = 3.715, c = 7.040 Å), and is 6.9 Å thick, with its lowest 44% of atoms held and Ni outermost. In rev-vdW-DF2 it had the lowest surface energy, by only 1 to 3%, of 57 endings of 9 low-index faces that aren't polar, each in its smallest cell, at chemical potentials midway between those of the film's equilibria with its two neighbouring solids. In rev-vdW-DF2's tests of this slab with Cl, CO and an adatom, a finer k-mesh than the energies' moved an energy of adsorption by up to 0.007 eV (0.5%), a wider cell (where the site was the same) by 0.009 eV (0.7%), and more held layers by 0.07 eV (5.0%), where the percentages are of those energies' mean size. The film is taken to be this form of the crystal, though it may grow in another, or be amorphous.", "method": "Plane-wave PAW DFT in our DFT code. rev-vdW-DF2 made the structures and vibrations, from starts that learned potentials proposed, and r²SCAN+rVV10, optB88-vdW and RPBE are single points on those structures. optB88-vdW is close kin to rev-vdW-DF2, so their agreement shows little, and RPBE has no dispersion, so it binds large fragments too weakly. A star marks what is adsorbed. Each fragment is alone in its cell on a clean face, where a film that grows is crowded and rough. Energies are electronic, with no zero-point energy unless they say so. The slab is Ni48Si24, with its lowest 32 atoms held, in a cell of 1.05 nm² by 25 Å, with a dipole correction. Its k-mesh is 2×2 shifted for structures and 3×3 for energies, which are extrapolated from a Gaussian smearing of 0.2 eV. Each energy had a search for lower electronic states. rev-vdW-DF2's also tested for a magnet, and the other methods have spin only where it found one. Wavenumbers are with the slab held still, so by the reduced mass the stretch of a bond to one of its atoms is too low, by up to about half where that atom is much the lighter. Reactants and products are each at their lowest found, and apart, from runs that aren't among those timed here. Atoms count as bonded within 1.22 times the sum of their covalent radii plus 0.1 Å, and hollows of different stacking aren't told apart.", "search": "The learned potential PET-MAD began 18 scans and 40 guesses with the bonds half made, and refined the lowest, which it also tried at 24 other places. Another learned potential climbed from 32 copies of the lowest tops. DFT tried 2 of the lowest paths, and a lower one may exist. Moves between sites and conformers are taken to be faster than the step. One calculator jumped between all these structures, which is the likely cause of any warning on its trajectory's energy.", "known_errors": ["Against 15 barriers of small molecules on Ru, Rh, Ir and NiAl, derived from measurements (three are those of functionals that match molecular beams, one of them RPBE), the mean absolute error was 0.41 eV (46% of the mean size) in rev-vdW-DF2, 0.50 (55%) in r²SCAN+rVV10, 0.35 (39%) in optB88-vdW and 0.16 (18%) in RPBE. On average rev-vdW-DF2 put the 7 from the gas 0.56 eV (77%) too low, the 5 splittings on the surface 0.29 eV (31%) too low and the 3 recombinations 0.28 eV (22%) too high. In rev-vdW-DF2, 29 differences between them of over 0.2 eV (0.87 on average) were 58% off, and 86% had the right sign. So rev-vdW-DF2 missed our pass mark (0.2 eV and 25%, with differences under 50% off and 85% right in sign). RPBE met it. Trends between faces are barely tested. No measured case had a halogen, a precursor or a large ligand, or was on Mo or a silicide.", "In all 26 whole reactions that were checked against tabulated enthalpies (of metal halides, carbonyls and RuO₄), all four methods put the way from the gaseous precursor to the film too far uphill, by a mean 1.6 to 1.9 eV a molecule (47% to 57% of the mean size). Their spread doesn't show this error, and how it's shared among the steps is unknown.", "A random 162 steps were searched again on PET-MAD alone, about three times as hard and from another seed. In rev-vdW-DF2 its top was over 0.1 eV lower (about 14% of a typical barrier) in 24, and that much higher in 11. Only 10 of the lower ones were converged saddles that lead to the products, and those were at most 0.5 eV lower.", "As a test of the program alone, VASP made r²SCAN+rVV10 single points on the same structures for 1099 steps of smaller fragments without spin. Its barriers differed from our DFT code's by a mean 0.004 eV (0.6% of their mean size), and by at most 0.03."], "outcome": "The top is a saddle that was converged on DFT's forces, with a negative curvature along its mode. DFT relaxations from its two sides gave the structures before and after it. Those could stop at 0.05 eV/Å, so either may be a shelf and no true minimum.", "top_above_the_reactants_eV": {"rev-vdW-DF2": 0.81, "r²SCAN+rVV10": 0.79, "optB88-vdW": 0.89, "RPBE": 0.84, "range": "0.10 eV, 12% of their mean size (0.10 eV without RPBE)"}, "reaction_energy_eV": {"rev-vdW-DF2": 0.35, "r²SCAN+rVV10": 0.28, "optB88-vdW": 0.5, "RPBE": 0.46, "range": "0.22 eV, 55% of their mean size (0.22 eV without RPBE)", "signs": "agree"}, "rates": {"about": "By transition-state theory, at kT/h over the highest in free energy of the top and the two sides, with no tunnelling, diffusion or count of equivalent paths. Where two fragments meet, a constant is per site, and is to be multiplied by both coverages. The adsorbate's atoms vibrate harmonically on a rigid slab, with imaginary modes and those under 50 cm⁻¹ raised to that, which understates the entropy of what is loosely bound.", "°C": [200, 300, 400], "forward": {"rev-vdW-DF2_zero_point_change_to_the_top_eV": -0.2, "rev-vdW-DF2_prefactor_over_the_top_at_300_°C_per_s": "1.9e+13", "log10_rate_constant_per_s": {"rev-vdW-DF2": [6.6, 7.9, 8.8], "r²SCAN+rVV10": [6.8, 8.1, 8.9], "optB88-vdW": [5.8, 7.2, 8.2], "RPBE": [6.3, 7.6, 8.6], "range": [1.0, 0.9, 0.7], "range_without_RPBE": [1.0, 0.9, 0.7]}}, "backward": {"rev-vdW-DF2_zero_point_change_to_the_top_eV": -0.01, "rev-vdW-DF2_prefactor_over_the_top_at_300_°C_per_s": "7.9e+12", "log10_rate_constant_per_s": {"rev-vdW-DF2": [8.2, 9.0, 9.6], "r²SCAN+rVV10": [7.6, 8.5, 9.2], "optB88-vdW": [8.9, 9.6, 10.2], "RPBE": [9.0, 9.7, 10.2], "range": [1.4, 1.2, 1.0], "range_without_RPBE": [1.3, 1.1, 1.0]}}}, "in_rev-vdW-DF2": {"apart": {"Ni(dmap)*": "Ni to 3 Ni and 3 Si; O to 1 Ni and 1 Si", "Ni(CH3N(CH3)CH2C(CH3)O)*": "Ni to 3 Ni and 3 Si; N to 1 Ni", "H*": "H to 2 Ni"}, "along_the_path": {"before": {"eV_against_the_top_on_the_structures_mesh": -0.49, "parting_C6–H7_Å": 1.17, "bonded": "Ni to 4 Ni and 3 Si; H to 1 Ni; O to 1 Ni"}, "top": {"eV_against_the_top_on_the_structures_mesh": 0.0, "parting_C6–H7_Å": 1.93, "bonded": "Ni to 4 Ni and 3 Si; H to 1 Ni; O to 1 Ni"}, "after": {"eV_against_the_top_on_the_structures_mesh": -0.07, "parting_C6–H7_Å": 2.78, "bonded": "Ni to 4 Ni and 3 Si; H to 1 Ni; O to 1 Ni"}}, "at_the_top": {"bonds_to_the_slab_Å": {"Ni1–Si(s)": [2.29, 2.31, 2.8], "Ni1–Ni(s)": [2.39, 2.57, 2.61, 2.71], "H7–Ni(s)": [1.52], "O8–Ni(s)": [1.94]}, "own_bonds_Å": {"C2–C6": 1.51, "C6–O8": 1.25, "C6–C9": 1.53, "Ni1–N12": 2.04, "C9–N12": 1.48, "N12–C13": 1.49, "N12–C17": 1.49}, "bader_charge_e": -0.23, "bader_charges_e": {"Ni1": 0.05, "C2": 0.01, "C6": 0.88, "O8": -1.16, "C9": 0.29, "N12": -0.92, "C13": 0.28, "C17": 0.28}, "work_function_eV": {"clean": 4.95, "with_it": 3.62}, "d_band_centre_of_the_bonded_atoms_when_clean_eV": -1.59, "largest_move_of_a_slab_atom_Å": 0.24, "wavenumbers_cm-1": "247i 54 66 106 128 133 152 166 175 197 222 230 257 276 293 313 337 368 450 477 516 528 585 815 836 860 956 976 988 1011 1086 1120 1142 1166 1219 1271 1328 1338 1385 1386 1404 1417 1423 1427 1431 1443 1455 1526 1702 2816 2883 2888 2913 3002 3003 3006 3010 3043 3049 3066", "structure_Å": "Ni1 0.00 0.00 0.40; C2 2.49 3.05 3.54; H3 3.23 3.67 3.01; H4 2.97 2.62 4.43; H5 1.65 3.67 3.86; C6 2.06 1.92 2.64; H7 1.29 3.21 1.43; O8 2.92 1.33 1.95; C9 0.71 1.30 3.02; H10 -0.08 2.04 2.83; H11 0.76 1.15 4.12; N12 0.29 0.01 2.41; C13 -1.05 -0.31 2.98; H14 -1.38 -1.28 2.60; H15 -1.00 -0.35 4.09; H16 -1.78 0.46 2.67; C17 1.23 -1.07 2.82; H18 2.23 -0.87 2.41; H19 1.28 -1.13 3.92; H20 0.86 -2.02 2.41; Ni(s) -0.28 -0.23 -1.96; Ni(s) 1.39 1.53 -1.35; Si(s) -1.88 -1.92 -0.40; Si(s) 1.93 -0.64 -0.66; Si(s) -0.79 1.96 -0.55; Ni(s) 0.31 -2.30 -0.70; Ni(s) -2.36 0.26 -0.69; Ni(s) 0.78 3.56 0.04; Ni(s) 3.43 0.99 0.11"}}, "run_times": ["a search for a fragment's poses with the learned potential PET-MAD (92 atoms): 797 s on 16 vCPUs (AMD EPYC).", "a search for a step's saddles with the learned potential PET-MAD (92 atoms): 1,896 s on 16 vCPUs (Intel Xeon).", "rev-vdW-DF2 search for a saddle and its ends in our DFT code, with the learned potential PET-MAD choosing the steps (92 atoms): 588 s on 16 vCPUs (AMD EPYC).", "rev-vdW-DF2 relaxation of a slab in our DFT code (72 atoms): 23 s on 16 vCPUs (AMD EPYC).", "rev-vdW-DF2 single point on a slab in our DFT code, with a search for lower electronic states, 3 runs (72 to 92 atoms): 17 to 321 s each on 16 vCPUs (AMD EPYC).", "r²SCAN+rVV10 single point on a slab in our DFT code, with a search for lower electronic states, 2 runs (72 to 92 atoms): 100 to 146 s each on 16 vCPUs (AMD EPYC).", "optB88-vdW single point on a slab in our DFT code, with a search for lower electronic states, 2 runs (72 to 92 atoms): 37 to 60 s each on 16 vCPUs (AMD EPYC).", "RPBE single point on a slab in our DFT code, with a search for lower electronic states, 2 runs (72 to 92 atoms): 30 to 116 s each on 16 vCPUs (AMD EPYC, Intel Xeon).", "searches for saddles and their ends with a learned potential, and not DFT (92 atoms): 30 s on one shared H100.", "rev-vdW-DF2 force constants of an adsorbate by finite differences in our DFT code, 4 runs (92 atoms): 470 to 780 s each on 16 vCPUs (AMD EPYC, Intel Xeon)."]}